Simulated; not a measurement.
{"material": "amorphous SiO₂/largely crystalline HfO₂ with an oxide layer of 75% Mo and 25% Ge", "family": "dipole layers between amorphous silica and largely crystalline hafnia", "design": {"dopant": "Ge", "codopant": "Mo", "share": 75}, "added_cations_1e14_per_cm2": {"Ge": 1.81, "Mo": 5.44}, "method": "Learned potentials made this structure. NEP89 quenched the two films, and PET-MAD relaxed them, and then, with every mass set to 25 u, melted the middle of the stack at 5000 K, held it at 3200 K for 4.5 ps, cooled it to 1400 K in 9 ps and then to 100 K, and relaxed it. r²SCAN at 500 eV (PAW, Γ point, dipole correction) then relaxed it for up to 12 steps, towards 0.12 eV/Å. Atoms tagged 0 stayed where the potentials put them, and those tagged 2 moved as one body. The undoped stacks' and crystalline oxides' values were calculated beforehand in the DFT code, with the same PAW files. A threshold shift is the vacuum step of a blank, which is the same stack with a layer of HfO₂, less this stack's.", "check_against_measurements": "This method missed its check: for six elements, differences between mean shifts were 0.32 V off, where 0.25 was allowed and predicting no change gives 0.44. That supports a large change's direction, and not its size. The other quantities are unchecked. No measured shift was compared for Ge. No measured shift was compared for Mo.", "limits": "There is no silicon channel, gate metal or fixed charge, and the layer was put at the interface by hand. The potentials have no explicit long-range electrostatics. PET-MAD's energies favour large dipoles more than r²SCAN's do, so it probably exaggerates differences between layers. The slab's free faces can set its gap. The melt's height is fixed by an assumed volume for each oxide, which the added thickness mostly repeats.", "note": "This is one small glass. Its step scatters from glass to glass by 0.6 to 1.2 V, depending on the layer, so only the mean of many is a prediction. A state's shares are as the DFT code divides it among the atoms, and another division would give other shares.", "zero_of_the_shifts": "The blank only adds HfO₂ to HfO₂, which should shift nothing, yet its vacuum step lies 0.26 ± 0.05 V from that of the stack with no layer, for an unknown cause. So the zero of these shifts is unsure by about that much, and those from the blank were mostly more negative than the measured ones. This layer's mean shift is negative from the blank and positive from the stack with no layer, so the calculation doesn't show which way it moves a threshold.", "threshold_shift_of_all_cells_V": {"mean": -0.179, "standard_error": 0.084, "cells": 123, "mean_from_the_stack_with_no_layer": 0.086}, "r2SCAN": {"vacuum_step_hafnia_less_silica_eV": -0.802, "slab_gap_eV": 2.438, "highest_filled_state_shares": {"O": 0.95, "Si": 0.0, "Hf": 0.05, "Mo": 0.0, "Ge": 0.0}, "lowest_empty_state_shares": {"O": 0.39, "Si": 0.0, "Hf": 0.01, "Mo": 0.59, "Ge": 0.0}, "threshold_shift_V": -0.782, "largest_force_left_eV_per_angstrom": 0.16, "dopants": {"Ge": {"effective_coordination_number": 4.44, "oxygen_bond_angstrom": 1.787, "share_of_its_oxygens_on_Si": 0.44, "share_of_its_oxygens_on_Hf": 0.44}, "Mo": {"effective_coordination_number": 3.72, "oxygen_bond_angstrom": 1.769, "share_of_its_oxygens_on_Si": 0.17, "share_of_its_oxygens_on_Hf": 0.35}}, "Si_O_Si_bridges": 44, "oxygens_on_one_Si": 8, "O_O_bonds": 0}, "structure_from_the_learned_potentials": {"cell_angstrom": [10.5, 10.5, 31.0], "elements": "O O Si O O O O Si O O O Si O O O Si O Si Si O O O O O O O Si O Si Si O O O Si O O Si O Si O Si O O O O Si O O Si O Si O O O O Si O O Si O O Si Si O O Si Si O Si Si O O O Hf O Hf O Hf Hf Hf Hf Hf O O O O O Hf O O O O O O O Hf O Hf O Hf O Hf O O Hf O Hf O Hf O O O Hf O O O O Hf O O O O O Hf O Hf Hf O O O Hf O Hf O O O O Hf O Hf O O O O O O O Mo Mo O O Ge Ge O O O O O Mo Mo Mo O O O O O O O O O Mo O O O", "tags": "011101100111100111110100110110010101000001100110000011000111101100001101111222121222221211121211222122211122121111222122121211211211111122222121111111111111111111111111111111", "positions_angstrom": [[8.967, 6.445, 8.481], [0.064, 0.015, 13.203], [2.328, 3.371, 12.051], [5.018, 6.728, 10.1], [9.405, 0.626, 8.367], [8.437, 6.256, 12.706], [9.211, 4.834, 10.6], [9.169, 3.607, 6.612], [5.308, 5.463, 5.653], [2.712, 6.893, 14.356], [8.49, 8.988, 12.51], [7.754, 7.611, 12.112], [3.691, 8.081, 11.914], [7.286, 8.563, 8.244], [1.901, 3.538, 7.894], [1.493, 0.688, 13.339], [7.189, 0.034, 9.836], [2.049, 4.352, 9.263], [8.817, 10.462, 9.689], [2.838, 9.701, 10.11], [4.008, 9.13, 7.734], [3.637, 4.706, 9.434], [6.119, 5.39, 8.086], [0.86, 5.498, 9.154], [5.065, 10.302, 11.514], [6.243, 2.797, 13.537], [3.455, 10.267, 8.729], [6.664, 4.673, 11.527], [3.571, 9.634, 11.563], [6.698, 5.622, 6.534], [3.082, 10.198, 5.572], [9.392, 0.59, 11.043], [2.336, 0.606, 7.905], [9.125, 10.475, 12.525], [7.866, 4.524, 6.187], [1.535, 2.186, 12.787], [9.377, 0.523, 6.74], [7.292, 7.122, 6.178], [1.704, 3.716, 6.291], [3.676, 7.601, 5.438], [1.979, 0.696, 6.31], [2.678, 10.326, 12.7], [6.177, 7.642, 12.448], [3.804, 6.419, 7.618], [4.608, 0.813, 9.252], [3.236, 5.526, 13.678], [6.224, 2.164, 10.804], [8.884, 2.026, 6.288], [8.414, 7.812, 9.155], [9.402, 3.874, 8.197], [4.685, 5.792, 8.809], [0.396, 0.261, 6.162], [1.717, 3.455, 10.56], [2.056, 4.737, 12.884], [2.661, 4.949, 5.728], [9.754, 5.168, 9.102], [0.123, 4.007, 5.93], [8.676, 3.592, 12.893], [7.826, 2.488, 13.73], [4.406, 5.739, 12.569], [7.736, 7.356, 10.522], [7.172, 8.71, 6.611], [8.266, 4.836, 11.914], [3.923, 3.063, 12.002], [8.358, 9.813, 6.242], [4.127, 9.036, 6.117], [3.829, 6.07, 6.035], [2.122, 2.226, 5.734], [4.885, 7.021, 11.7], [5.796, 0.688, 10.35], [5.762, 9.239, 5.945], [9.458, 8.956, 9.563], [1.691, 0.731, 14.954], [7.35, 3.19, 20.239], [7.366, 1.685, 21.679], [3.88, 9.414, 24.027], [0.379, 5.532, 25.507], [2.128, 1.577, 25.131], [3.791, 8.412, 20.238], [7.376, 4.17, 24.037], [5.718, 5.95, 21.456], [2.129, 6.829, 25.135], [9.119, 5.58, 23.556], [7.381, 7.977, 25.562], [9.116, 0.329, 23.544], [0.378, 7.975, 25.558], [3.929, 9.688, 21.838], [0.378, 4.166, 24.033], [8.922, 1.71, 19.648], [0.647, 1.196, 17.771], [1.815, 9.004, 16.328], [5.631, 8.299, 23.746], [3.814, 6.904, 21.612], [2.127, 5.579, 23.552], [2.089, 7.17, 19.741], [9.077, 0.533, 21.348], [7.376, 2.724, 25.56], [7.378, 9.415, 24.028], [9.125, 3.053, 23.744], [9.288, 5.526, 21.512], [9.128, 8.299, 23.743], [0.377, 9.414, 24.029], [7.373, 0.282, 25.502], [0.281, 1.673, 21.377], [1.132, 5.728, 18.258], [9.081, 9.332, 20.112], [9.124, 1.579, 25.13], [5.627, 3.053, 23.746], [0.457, 8.456, 20.256], [5.63, 5.581, 23.554], [5.858, 9.177, 16.37], [5.588, 2.116, 19.915], [2.077, 0.684, 21.391], [8.119, 2.548, 15.345], [3.88, 0.28, 25.5], [2.13, 3.05, 23.741], [0.379, 2.723, 25.553], [0.207, 2.747, 19.462], [5.626, 0.33, 23.542], [3.879, 7.974, 25.558], [9.214, 4.204, 20.054], [2.129, 8.3, 23.743], [7.413, 4.466, 21.933], [5.63, 6.828, 25.14], [3.998, 3.802, 18.167], [3.869, 3.251, 20.182], [5.626, 1.575, 25.13], [0.479, 4.455, 21.997], [3.8, 4.422, 21.869], [0.37, 0.282, 25.5], [5.559, 0.643, 21.364], [7.187, 9.627, 21.687], [2.096, 5.764, 21.461], [7.796, 6.906, 21.243], [8.065, 6.138, 16.535], [0.384, 9.703, 21.912], [7.375, 5.533, 25.518], [9.127, 6.83, 25.139], [3.875, 2.722, 25.56], [3.878, 4.166, 24.034], [2.125, 0.327, 23.548], [0.302, 4.028, 17.948], [3.878, 5.532, 25.509], [2.072, 9.715, 19.965], [8.126, 0.973, 13.29], [0.303, 6.959, 21.562], [2.203, 2.045, 19.778], [6.916, 2.511, 16.773], [4.13, 4.828, 16.724], [2.682, 5.928, 16.983], [0.288, 8.125, 14.192], [7.433, 8.388, 20.329], [5.64, 3.305, 11.979], [3.692, 0.537, 17.187], [5.389, 5.893, 16.98], [5.352, 10.035, 19.548], [2.334, 2.83, 16.448], [5.706, 4.621, 20.051], [5.003, 9.801, 17.672], [2.014, 1.201, 16.673], [8.787, 7.417, 17.365], [5.447, 3.178, 16.176], [7.456, 3.49, 18.102], [0.234, 6.616, 16.511], [6.507, 0.935, 17.384], [10.082, 7.046, 18.882], [5.716, 7.697, 20.359], [4.003, 8.42, 18.103], [9.009, 8.735, 16.322], [2.04, 4.61, 19.821], [1.322, 7.626, 15.406], [7.481, 8.044, 18.561], [3.842, 1.724, 21.67], [3.838, 4.597, 14.848]]}, "structure_after_r2SCAN": {"cell_angstrom": [10.5, 10.5, 31.0], "elements": "O O Si O O O O Si O O O Si O O O Si O Si Si O O O O O O O Si O Si Si O O O Si O O Si O Si O Si O O O O Si O O Si O Si O O O O Si O O Si O O Si Si O O Si Si O Si Si O O O Hf O Hf O Hf Hf Hf Hf Hf O O O O O Hf O O O O O O O Hf O Hf O Hf O Hf O O Hf O Hf O Hf O O O Hf O O O O Hf O O O O O Hf O Hf Hf O O O Hf O Hf O O O O Hf O Hf O O O O O O O Mo Mo O O Ge Ge O O O O O Mo Mo Mo O O O O O O O O O Mo O O O", "tags": "011101100111100111110100110110010101000001100110000011000111101100001101111222121222221211121211222122211122121111222122121211211211111122222121111111111111111111111111111111", "positions_angstrom": [[8.967, 6.445, 8.481], [0.164, -0.093, 13.154], [2.396, 3.327, 12.106], [5.022, 6.684, 10.132], [9.405, 0.626, 8.367], [8.468, 6.237, 12.701], [9.228, 4.818, 10.603], [9.169, 3.607, 6.612], [5.308, 5.463, 5.653], [2.874, 6.738, 14.546], [8.526, 8.957, 12.521], [7.772, 7.588, 12.119], [3.69, 8.024, 11.934], [7.286, 8.563, 8.244], [1.901, 3.538, 7.894], [1.563, 0.631, 13.391], [7.202, 0.015, 9.817], [2.051, 4.351, 9.276], [8.828, 10.453, 9.689], [2.855, 9.683, 10.119], [4.008, 9.13, 7.734], [3.642, 4.696, 9.408], [6.119, 5.39, 8.086], [0.86, 5.498, 9.154], [5.1, 10.218, 11.481], [6.336, 2.729, 13.593], [3.455, 10.267, 8.729], [6.708, 4.614, 11.568], [3.596, 9.581, 11.572], [6.698, 5.622, 6.534], [3.082, 10.198, 5.572], [9.408, 0.564, 11.046], [2.336, 0.606, 7.905], [9.2, 10.432, 12.529], [7.866, 4.524, 6.187], [1.594, 2.1, 12.755], [9.377, 0.523, 6.74], [7.292, 7.122, 6.178], [1.704, 3.716, 6.291], [3.676, 7.601, 5.438], [1.979, 0.696, 6.31], [2.772, 10.279, 12.762], [6.197, 7.61, 12.461], [3.804, 6.419, 7.618], [4.608, 0.813, 9.252], [3.402, 5.373, 13.832], [6.259, 2.098, 10.852], [8.884, 2.026, 6.288], [8.414, 7.812, 9.155], [9.402, 3.874, 8.197], [4.685, 5.792, 8.809], [0.396, 0.261, 6.162], [1.763, 3.518, 10.628], [2.177, 4.617, 13.071], [2.661, 4.949, 5.728], [9.754, 5.168, 9.102], [0.123, 4.007, 5.93], [8.738, 3.576, 12.933], [7.927, 2.449, 13.786], [4.466, 5.693, 12.642], [7.743, 7.361, 10.525], [7.172, 8.71, 6.611], [8.307, 4.802, 11.936], [3.991, 3.013, 12.027], [8.358, 9.813, 6.242], [4.127, 9.036, 6.117], [3.829, 6.07, 6.035], [2.122, 2.226, 5.734], [4.897, 6.971, 11.74], [5.806, 0.649, 10.342], [5.762, 9.239, 5.945], [9.469, 8.948, 9.548], [1.71, 0.738, 15.0], [7.789, 2.999, 20.415], [7.808, 1.508, 21.862], [4.305, 9.238, 24.259], [0.803, 5.356, 25.739], [2.552, 1.401, 25.363], [4.208, 8.235, 20.464], [7.8, 3.994, 24.269], [6.125, 5.743, 21.68], [2.553, 6.653, 25.367], [9.543, 5.404, 23.788], [7.805, 7.801, 25.794], [9.541, 0.153, 23.776], [0.803, 7.799, 25.79], [4.342, 9.511, 22.077], [0.802, 3.99, 24.265], [9.397, 1.543, 19.846], [1.181, 1.0, 17.922], [2.326, 9.114, 16.328], [6.056, 8.123, 23.978], [4.216, 6.72, 21.824], [2.552, 5.403, 23.784], [2.48, 6.967, 19.952], [9.521, 0.375, 21.561], [7.8, 2.548, 25.792], [7.802, 9.24, 24.26], [9.549, 2.877, 23.976], [9.701, 5.327, 21.74], [9.552, 8.123, 23.975], [0.802, 9.238, 24.261], [7.797, 0.106, 25.734], [0.715, 1.493, 21.609], [1.553, 5.551, 18.473], [9.505, 9.144, 20.349], [9.548, 1.403, 25.362], [6.051, 2.877, 23.978], [0.869, 8.262, 20.523], [6.054, 5.405, 23.786], [6.21, 8.921, 16.504], [6.02, 1.924, 20.128], [2.512, 0.494, 21.628], [8.288, 2.465, 15.389], [4.304, 0.104, 25.732], [2.554, 2.874, 23.973], [0.803, 2.547, 25.785], [0.686, 2.602, 19.677], [6.05, 0.154, 23.774], [4.303, 7.798, 25.79], [9.646, 4.036, 20.24], [2.553, 8.124, 23.975], [7.84, 4.275, 22.14], [6.054, 6.652, 25.372], [4.391, 3.567, 18.385], [4.308, 3.042, 20.398], [6.05, 1.399, 25.362], [0.892, 4.261, 22.221], [4.231, 4.246, 22.074], [0.794, 0.106, 25.732], [5.975, 0.456, 21.584], [7.604, 9.454, 21.927], [2.509, 5.566, 21.688], [8.242, 6.721, 21.42], [8.596, 6.565, 16.534], [0.809, 9.522, 22.147], [7.799, 5.357, 25.75], [9.551, 6.654, 25.371], [4.299, 2.546, 25.792], [4.303, 3.99, 24.266], [2.55, 0.151, 23.78], [0.763, 3.835, 18.111], [4.302, 5.356, 25.741], [2.484, 9.511, 20.21], [8.244, 0.94, 13.334], [0.726, 6.762, 21.808], [2.637, 1.848, 20.03], [7.229, 2.237, 16.918], [4.487, 4.485, 16.856], [3.129, 5.64, 17.24], [0.477, 8.15, 14.448], [7.826, 8.232, 20.583], [5.711, 3.236, 12.039], [4.11, 0.227, 17.33], [5.83, 5.468, 16.992], [5.676, 9.862, 19.778], [2.926, 2.467, 16.548], [6.134, 4.441, 20.255], [5.421, 9.537, 17.852], [2.406, 0.866, 16.706], [9.249, 7.569, 17.715], [5.687, 2.768, 16.342], [7.774, 3.239, 18.235], [0.764, 6.684, 16.793], [6.988, 0.629, 17.541], [10.432, 6.852, 19.132], [6.133, 7.516, 20.636], [4.453, 8.143, 18.333], [9.814, 9.005, 16.995], [2.38, 4.399, 20.045], [1.635, 7.686, 15.558], [7.777, 8.057, 18.779], [4.279, 1.549, 21.906], [4.093, 4.455, 14.952]]}, "run_times": ["melt and quench of 2 cells with the learned potential PET-MAD, 64 runs (174 atoms): 3,781 to 7,024 s each on 4 vCPUs (AMD EPYC, Intel Xeon).", "r²SCAN relaxation, 128 runs (174 atoms): 132 to 1,080 s each on 16 vCPUs (AMD EPYC, Intel Xeon).", "HSE06 single point, 3 runs (174 atoms): 662 to 1,084 s each on 16 vCPUs (AMD EPYC, Intel Xeon)."]}